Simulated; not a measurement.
{"formula": "Zn2GaPN4", "space_group": "I-4", "property": "surface energy and band edges", "of": {"face": "(1 0 1)", "terminations": ["half a plane of Zn, with N at 0.72 Å beneath it as cut", "half a plane of Zn, with N at 0.65 Å and Zn at 0.99 Å beneath it as cut"]}, "method": {"name": "r²SCAN on a slab, with HSE06 for the band edges that are marked so", "program": "dft", "known_error": "We haven't tested such a face's values against measurement."}, "notes": ["The surface stress is rough: in our test on one face of a metal, it went from 0.8 to 1.9 N/m with the mesh and the thickness.", "The cut leaves half of one plane on each side, and a face that ends in a whole plane can have very different values.", "The cut breaks 14.0 Zn–N (2.02 to 2.05 Å) and 4.7 Ga–N (1.93 Å) bonds per nm², for the two new faces together.", "The slab's two sides differ, so its energy and stress are their means, and any pair of numbers is in the order of the terminations.", "The slab is bare and stoichiometric. A learned potential (PET-OMat) chose its cut and starting positions, from which r²SCAN relaxed it, with its middle held. A reconstruction may have been missed.", "The remaining notes are on the crystal's structure and ground state.", "The gap in r²SCAN is typically 20 to 30% too narrow, by our tests."], "caution": "Some of these results are doubtful; see the notes after them.", "structure": {"cell": {"a": 4.471, "c": 8.479}, "sites": [["Zn", "2a", 0, 0, 0], ["Zn", "2c", 0, 0.5, 0.25], ["Ga", "2b", 0, 0, 0.5], ["P", "2d", 0, 0.5, 0.75], ["N", "8g", 0.2047, 0.2784, 0.6363]], "relaxed_in": "r²SCAN", "starting_structure": "a calculated one from the Alexandria database", "slab": {"atoms": 80, "thickness_A": 19.8, "surface_cell": {"a": 5.29, "b": 8.24, "gamma": 100.5}}}, "values": {"mean_surface_energy_J_per_m2": 2.32, "ionisation_energy_eV": null, "electron_affinity_eV": null, "mean_tensile_surface_stress_averaged_over_directions_N_per_m": -0.6, "outer_atoms_move_out_from_slab_middle_A": [{"Zn": -0.37}, {"Zn": -0.39}]}, "ground_state": {"method": "r²SCAN", "program": "dft", "energy_above_hull_meV_per_atom": 12, "magnetic_order": "none"}, "notes_on_the_results": {"notes": ["Once relaxed, the slab seems to have an electric field inside, which tilts its levels from one face to the other. So its levels are unreliable, and aren't given as values.", "The slab has no gap, because its faces have states of their own or charge passes between them. Moments or a larger reconstruction could open a gap and lower the energy.", "The remaining notes are on the crystal's structure and ground state.", "The crystal lies 12 meV per atom above another structure of this formula, one from our own calculations in space group Pc."]}, "run_times": {"this_property": ["The learned potential PET-OMat, first guess at the structure, which DFT may not use (8 atoms): 13 s on 4 vCPUs (AMD EPYC).", "The learned potential PET-OMat, screening and relaxations of candidate slabs, 4 runs (at most 128 atoms): from 60 s (1 face) to 7.7 min (14 faces) on 16 vCPUs (AMD EPYC), summing to 11 min.", "r²SCAN single point, 25 runs: from 22 s (40 atoms, 25 k-points, cell with vacuum) to 5.2 min (80 atoms, 77 k-points, cell with vacuum) on 16 vCPUs, summing to 33 min.", "r²SCAN single point, 8 runs: from 7 s (8 atoms, 128 k-points) to 29 s (64 atoms, 4 k-points, cell with vacuum) on 4 vCPUs, summing to 2.4 min.", "r²SCAN relaxation in a fixed cell, 11 runs (cell with vacuum): from 12 s (24 atoms, 16 k-points, 5 steps) to 2.5 min (80 atoms, 35 k-points, 5 steps) on 16 vCPUs (AMD EPYC), summing to 9.7 min.", "HSE06 single point with band energies (8 atoms, 5×5×5 k-mesh, bands at 3 k-points): 10 s on 16 vCPUs (AMD EPYC).", "r²SCAN single point with band energies, 2 runs (8 atoms, bands at 1 k-point): 6 s (75 k-points) and 7 s (5×5×5 k-mesh) on 4 vCPUs (Intel Xeon).", "r²SCAN single point with band energies (96 atoms, 12 k-points, bands at 16 k-points, cell with vacuum): 80 s on 16 vCPUs (AMD EPYC).", "HSE06 single point, 4 runs (cell with vacuum): from 4.3 min (24 atoms, 25 k-points) to 39 min (48 atoms, 12 k-points) on 16 vCPUs (AMD EPYC), summing to 80 min.", "Together these used 36 vCPU-hours.", "These runs were for 6 cuts of its faces together."]}}